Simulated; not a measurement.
{"material": "amorphous Hf₀.₆Sc₀.₄O₁.₅₄N₀.₁₇ on GaN", "family": "amorphous insulators on GaN and silicon carbide", "design": {"channel": "GaN", "host": "Hf", "guest": "Sc", "share": 0.4, "nitrogen": 0.1}, "what": "one periodic stack of partly crystallised Hf₀.₆Sc₀.₄O₁.₅₄N₀.₁₇ and GaN(0001), with two interfaces", "formula": "Ga120Hf24Sc16H18N128O69", "method": "Quenched from the melt with the learned potential PET-MAD, and partly relaxed in r²SCAN with the channel's inner planes held. The barriers use this stack's line-up, HSE06 edges for the channel, and dielectric-dependent PBE0 edges for the vibrating glass. The channel is two mirrored halves, whose backs are capped with hydrogen and face each other across a gap.", "check_against_measurements": {"summary": "Barriers for holes were compared with 18 photoemission values from three groups, mostly of simple oxides on GaN. A change of insulator within one group's values was 0.63 eV off, against 1.03 eV for predicting no change, but among the metal oxides alone it was hardly better than predicting no change. Barriers for electrons failed the same check (1.6 eV off, no better than no change), and oxynitrides, the interface's own dipole and the other properties are unchecked.", "properties": {"barrier for holes": {"bar": "missed, with an error in a change of 0.63 eV, where 0.5 was allowed and predicting no change gives 1.03", "least_change_taken_as_resolved": "0.65 eV"}}, "failed": {"barrier for electrons": "an error in a change of 1.63 eV, against a bar of 0.50 and 1.60 for predicting no change"}}, "known_limit": "Against 12 measured cases on GaN and SiC, ten of this method's conduction edges were within about 0.8 eV, as often high as low. MgO's was about 3 eV too low, and that of an oxide of Al and Ti 1.5 eV too high. So a change in the barrier for electrons between insulators was no better than predicting none.", "caveats": ["By our own rule, a cell is partly crystallised if its cations' strongest Bragg peak is over half a perfect crystal's. Glassy ones have 0.15 to 0.4 of it, and some lie between.", "The hybrid's gaps of these glasses can miss those of real films by about 2 eV either way. Silica's is 9.9 eV against a measured 8.9 (Afanas'ev and Stesmans, 2000), and MgO's barriers on GaN are 2.3 eV for holes and 0.1 for electrons, against a measured 1.2 and 2.8 (Supardan and colleagues, 2019)."], "against_photoemission": "This very pair wasn't compared. In the check's HfO₂ on GaN, the barrier for holes is 0.31 eV above the median of 2 series of measurements (whose values span 1.3 eV). Nitrogen moves the valence edge, and this design may miss by another amount.", "quench_ps": 13.8, "partly_crystallised": true, "strongest_bragg_peak_of_the_cations": 0.53, "barriers_ev": {"electrons": 1.696, "holes": 0.231}, "r2scan_gap_at_one_k_point_ev": 1.692, "largest_force_left_ev_angstrom": 0.084, "structure_from_learned_potential": {"lattice_angstrom": [[9.567, 5.524, 0.0], [-9.567, 5.524, 0.0], [0.0, 0.0, 44.506]], "sites_fractional": [["Ga", 0.998, 0.5016, 0.6235], ["Ga", 0.1654, 0.8357, 0.6293], ["Ga", 0.0019, 0.9986, 0.6335], ["Ga", 0.1659, 0.331, 0.6306], ["Ga", 0.3344, 0.6667, 0.6262], ["Ga", 0.3345, 0.1714, 0.631], ["Ga", 0.4986, 0.5022, 0.6307], ["Ga", 0.6652, 0.8368, 0.6289], ["Ga", 0.4976, 0.0006, 0.6283], ["Ga", 0.6631, 0.3332, 0.6322], ["Ga", 0.8281, 0.6689, 0.6298], ["Ga", 0.8303, 0.1654, 0.6313], ["N", 0.1651, 0.6685, 0.6148], ["N", 0.3311, 0.0021, 0.6159], ["N", 0.1632, 0.1645, 0.6163], ["N", 0.3302, 0.4969, 0.615], ["N", 0.499, 0.8351, 0.614], ["N", 0.5006, 0.3375, 0.6162], ["N", 0.6636, 0.668, 0.6153], ["N", 0.8378, 0.0019, 0.6168], ["N", 0.6655, 0.1687, 0.616], ["N", 0.8312, 0.5024, 0.6164], ["N", 0.9979, 0.8329, 0.6162], ["N", 0.9984, 0.3334, 0.6169], ["Ga", 0.1674, 0.6682, 0.5706], ["Ga", 0.3332, 0.001, 0.572], ["Ga", 0.1658, 0.1654, 0.5726], ["Ga", 0.3333, 0.4985, 0.5716], ["Ga", 0.5009, 0.8342, 0.5709], ["Ga", 0.5, 0.3339, 0.5725], ["Ga", 0.6657, 0.6665, 0.5718], ["Ga", 0.8351, 0.0004, 0.5727], ["Ga", 0.6669, 0.1674, 0.5723], ["Ga", 0.8309, 0.5, 0.5716], ["Ga", 0.9996, 0.8342, 0.5723], ["Ga", 1.0, 0.3315, 0.5717], ["N", 0.0, 0.5, 0.5577], ["N", 0.1667, 0.8333, 0.5577], ["N", 0.0, 0.0, 0.5577], ["N", 0.1667, 0.3333, 0.5577], ["N", 0.3333, 0.6667, 0.5577], ["N", 0.3333, 0.1667, 0.5577], ["N", 0.5, 0.5, 0.5577], ["N", 0.6667, 0.8333, 0.5577], ["N", 0.5, 0.0, 0.5577], ["N", 0.6667, 0.3333, 0.5577], ["N", 0.8333, 0.6667, 0.5577], ["N", 0.8333, 0.1667, 0.5577], ["Ga", 0.0, 0.5, 0.5137], ["Ga", 0.1667, 0.8333, 0.5137], ["Ga", 0.0, 0.0, 0.5137], ["Ga", 0.1667, 0.3333, 0.5137], ["Ga", 0.3333, 0.6667, 0.5137], ["Ga", 0.3333, 0.1667, 0.5137], ["Ga", 0.5, 0.5, 0.5137], ["Ga", 0.6667, 0.8333, 0.5137], ["Ga", 0.5, 0.0, 0.5137], ["Ga", 0.6667, 0.3333, 0.5137], ["Ga", 0.8333, 0.6667, 0.5137], ["Ga", 0.8333, 0.1667, 0.5137], ["N", 0.1667, 0.6667, 0.4993], ["N", 0.3333, 1.0, 0.4993], ["N", 0.1667, 0.1667, 0.4993], ["N", 0.3333, 0.5, 0.4993], ["N", 0.5, 0.8333, 0.4993], ["N", 0.5, 0.3333, 0.4993], ["N", 0.6667, 0.6667, 0.4993], ["N", 0.8333, 1.0, 0.4993], ["N", 0.6667, 0.1667, 0.4993], ["N", 0.8333, 0.5, 0.4993], ["N", 0.0, 0.8333, 0.4993], ["N", 1.0, 0.3333, 0.4993], ["Ga", 0.1667, 0.6667, 0.4554], ["Ga", 0.3333, 1.0, 0.4554], ["Ga", 0.1667, 0.1667, 0.4554], ["Ga", 0.3333, 0.5, 0.4554], ["Ga", 0.5, 0.8333, 0.4554], ["Ga", 0.5, 0.3333, 0.4554], ["Ga", 0.6667, 0.6667, 0.4554], ["Ga", 0.8333, 1.0, 0.4554], ["Ga", 0.6667, 0.1667, 0.4554], ["Ga", 0.8333, 0.5, 0.4554], ["Ga", 0.0, 0.8333, 0.4554], ["Ga", 1.0, 0.3333, 0.4554], ["N", 0.0, 0.5, 0.441], ["N", 0.1667, 0.8333, 0.441], ["N", 0.0, 0.0, 0.441], ["N", 0.1667, 0.3333, 0.441], ["N", 0.3333, 0.6667, 0.441], ["N", 0.3333, 0.1667, 0.441], ["N", 0.5, 0.5, 0.441], ["N", 0.6667, 0.8333, 0.441], ["N", 0.5, 0.0, 0.441], ["N", 0.6667, 0.3333, 0.441], ["N", 0.8333, 0.6667, 0.441], ["N", 0.8333, 0.1667, 0.441], ["Ga", 0.0, 0.5, 0.397], ["Ga", 0.1667, 0.8333, 0.397], ["Ga", 0.0, 0.0, 0.397], ["Ga", 0.1667, 0.3333, 0.397], ["Ga", 0.3333, 0.6667, 0.397], ["Ga", 0.3333, 0.1667, 0.397], ["Ga", 0.5, 0.5, 0.397], ["Ga", 0.6667, 0.8333, 0.397], ["Ga", 0.5, 0.0, 0.397], ["Ga", 0.6667, 0.3333, 0.397], ["Ga", 0.8333, 0.6667, 0.397], ["Ga", 0.8333, 0.1667, 0.397], ["N", 0.1667, 0.6667, 0.3826], ["N", 0.3333, 1.0, 0.3826], ["N", 0.1667, 0.1667, 0.3826], ["N", 0.3333, 0.5, 0.3826], ["N", 0.5, 0.8333, 0.3826], ["N", 0.5, 0.3333, 0.3826], ["N", 0.6667, 0.6667, 0.3826], ["N", 0.8333, 1.0, 0.3826], ["N", 0.6667, 0.1667, 0.3826], ["N", 0.8333, 0.5, 0.3826], ["N", 0.0, 0.8333, 0.3826], ["N", 1.0, 0.3333, 0.3826], ["H", 0.3333, 1.0, 0.3597], ["H", 0.1667, 0.1667, 0.3597], ["H", 0.3333, 0.5, 0.3597], ["H", 0.5, 0.8333, 0.3597], ["H", 0.6667, 0.6667, 0.3597], ["H", 0.6667, 0.1667, 0.3597], ["H", 0.8333, 0.5, 0.3597], ["H", 0.0, 0.8333, 0.3597], ["H", 1.0, 0.3333, 0.3597], ["Ga", 0.999, 0.4979, 0.0023], ["Ga", 0.1647, 0.8319, 0.0012], ["Ga", 0.9975, 0.9953, 0.0011], ["Ga", 0.168, 0.3308, 0.999], ["Ga", 0.3351, 0.6635, 0.0014], ["Ga", 0.3371, 0.1661, 0.9974], ["Ga", 0.5008, 0.4988, 0.0009], ["Ga", 0.6635, 0.8301, 0.9997], ["Ga", 0.4944, 0.9942, 0.0016], ["Ga", 0.6652, 0.3317, 0.9997], ["Ga", 0.8275, 0.6652, 0.9984], ["Ga", 0.8303, 0.1611, 0.0011], ["N", 0.1675, 0.6658, 0.0148], ["N", 0.3302, 0.9996, 0.0144], ["N", 0.1689, 0.1642, 0.013], ["N", 0.3319, 0.4948, 0.0146], ["N", 0.4976, 0.8304, 0.0156], ["N", 0.4995, 0.3312, 0.0142], ["N", 0.6646, 0.6647, 0.0149], ["N", 0.8314, 0.9964, 0.0152], ["N", 0.6646, 0.1647, 0.0139], ["N", 0.8308, 0.4998, 0.014], ["N", 0.996, 0.8283, 0.0144], ["N", 0.9996, 0.329, 0.0139], ["Ga", 0.1674, 0.6671, 0.0587], ["Ga", 0.3329, 0.0006, 0.0583], ["Ga", 0.1677, 0.1665, 0.0577], ["Ga", 0.3333, 0.4992, 0.0585], ["Ga", 0.5, 0.8328, 0.0589], ["Ga", 0.4997, 0.3327, 0.0581], ["Ga", 0.6668, 0.6667, 0.0584], ["Ga", 0.833, 0.9992, 0.0587], ["Ga", 0.6666, 0.1669, 0.0583], ["Ga", 0.8325, 0.5006, 0.0581], ["Ga", 0.9991, 0.8321, 0.0584], ["Ga", 0.0004, 0.3324, 0.0584], ["N", 0.0, 0.5, 0.0727], ["N", 0.1667, 0.8333, 0.0727], ["N", 0.0, 0.0, 0.0727], ["N", 0.1667, 0.3333, 0.0727], ["N", 0.3333, 0.6667, 0.0727], ["N", 0.3333, 0.1667, 0.0727], ["N", 0.5, 0.5, 0.0727], ["N", 0.6667, 0.8333, 0.0727], ["N", 0.5, 0.0, 0.0727], ["N", 0.6667, 0.3333, 0.0727], ["N", 0.8333, 0.6667, 0.0727], ["N", 0.8333, 0.1667, 0.0727], ["Ga", 0.0, 0.5, 0.1167], ["Ga", 0.1667, 0.8333, 0.1167], ["Ga", 0.0, 0.0, 0.1167], ["Ga", 0.1667, 0.3333, 0.1167], ["Ga", 0.3333, 0.6667, 0.1167], ["Ga", 0.3333, 0.1667, 0.1167], ["Ga", 0.5, 0.5, 0.1167], ["Ga", 0.6667, 0.8333, 0.1167], ["Ga", 0.5, 0.0, 0.1167], ["Ga", 0.6667, 0.3333, 0.1167], ["Ga", 0.8333, 0.6667, 0.1167], ["Ga", 0.8333, 0.1667, 0.1167], ["N", 0.1667, 0.6667, 0.1311], ["N", 0.3333, 1.0, 0.1311], ["N", 0.1667, 0.1667, 0.1311], ["N", 0.3333, 0.5, 0.1311], ["N", 0.5, 0.8333, 0.1311], ["N", 0.5, 0.3333, 0.1311], ["N", 0.6667, 0.6667, 0.1311], ["N", 0.8333, 1.0, 0.1311], ["N", 0.6667, 0.1667, 0.1311], ["N", 0.8333, 0.5, 0.1311], ["N", 0.0, 0.8333, 0.1311], ["N", 1.0, 0.3333, 0.1311], ["Ga", 0.1667, 0.6667, 0.1751], ["Ga", 0.3333, 1.0, 0.1751], ["Ga", 0.1667, 0.1667, 0.1751], ["Ga", 0.3333, 0.5, 0.1751], ["Ga", 0.5, 0.8333, 0.1751], ["Ga", 0.5, 0.3333, 0.1751], ["Ga", 0.6667, 0.6667, 0.1751], ["Ga", 0.8333, 1.0, 0.1751], ["Ga", 0.6667, 0.1667, 0.1751], ["Ga", 0.8333, 0.5, 0.1751], ["Ga", 0.0, 0.8333, 0.1751], ["Ga", 1.0, 0.3333, 0.1751], ["N", 0.0, 0.5, 0.1894], ["N", 0.1667, 0.8333, 0.1894], ["N", 0.0, 0.0, 0.1894], ["N", 0.1667, 0.3333, 0.1894], ["N", 0.3333, 0.6667, 0.1894], ["N", 0.3333, 0.1667, 0.1894], ["N", 0.5, 0.5, 0.1894], ["N", 0.6667, 0.8333, 0.1894], ["N", 0.5, 0.0, 0.1894], ["N", 0.6667, 0.3333, 0.1894], ["N", 0.8333, 0.6667, 0.1894], ["N", 0.8333, 0.1667, 0.1894], ["Ga", 0.0, 0.5, 0.2334], ["Ga", 0.1667, 0.8333, 0.2334], ["Ga", 0.0, 0.0, 0.2334], ["Ga", 0.1667, 0.3333, 0.2334], ["Ga", 0.3333, 0.6667, 0.2334], ["Ga", 0.3333, 0.1667, 0.2334], ["Ga", 0.5, 0.5, 0.2334], ["Ga", 0.6667, 0.8333, 0.2334], ["Ga", 0.5, 0.0, 0.2334], ["Ga", 0.6667, 0.3333, 0.2334], ["Ga", 0.8333, 0.6667, 0.2334], ["Ga", 0.8333, 0.1667, 0.2334], ["N", 0.1667, 0.6667, 0.2478], ["N", 0.3333, 1.0, 0.2478], ["N", 0.1667, 0.1667, 0.2478], ["N", 0.3333, 0.5, 0.2478], ["N", 0.5, 0.8333, 0.2478], ["N", 0.5, 0.3333, 0.2478], ["N", 0.6667, 0.6667, 0.2478], ["N", 0.8333, 1.0, 0.2478], ["N", 0.6667, 0.1667, 0.2478], ["N", 0.8333, 0.5, 0.2478], ["N", 0.0, 0.8333, 0.2478], ["N", 1.0, 0.3333, 0.2478], ["H", 0.3333, 1.0, 0.2707], ["H", 0.1667, 0.1667, 0.2707], ["H", 0.3333, 0.5, 0.2707], ["H", 0.5, 0.8333, 0.2707], ["H", 0.6667, 0.6667, 0.2707], ["H", 0.6667, 0.1667, 0.2707], ["H", 0.8333, 0.5, 0.2707], ["H", 0.0, 0.8333, 0.2707], ["H", 1.0, 0.3333, 0.2707], ["Hf", 0.6459, 0.9938, 0.9369], ["Sc", 0.1365, 0.0256, 0.7661], ["O", 0.6975, 0.4698, 0.9072], ["Sc", 0.7432, 0.4156, 0.7108], ["N", 0.2527, 0.0455, 0.7282], ["O", 0.3788, 0.2525, 0.8952], ["O", 0.3249, 0.761, 0.8462], ["O", 0.3211, 0.4989, 0.7742], ["Sc", 0.4876, 0.4788, 0.7531], ["Sc", 0.0485, 0.2194, 0.8294], ["O", 0.0115, 0.3647, 0.7372], ["O", 0.6702, 0.891, 0.7244], ["O", 0.6236, 0.5104, 0.7892], ["O", 0.4961, 0.5429, 0.6714], ["O", 0.2092, 0.2888, 0.8579], ["O", 0.5058, 0.301, 0.7523], ["Hf", 0.1723, 0.1055, 0.8793], ["O", 0.7599, 0.2986, 0.8073], ["O", 0.6706, 0.1884, 0.7249], ["N", 0.6419, 0.8669, 0.8995], ["Hf", 0.1596, 0.6524, 0.8743], ["O", 0.0282, 0.1071, 0.7403], ["O", 0.2099, 0.9823, 0.8534], ["Sc", 0.0004, 0.8368, 0.9341], ["Sc", 0.9968, 0.1526, 0.9392], ["O", 0.0072, 0.0223, 0.8433], ["O", 0.8424, 0.2898, 0.9072], ["O", 0.4771, 0.5267, 0.9051], ["O", 0.6444, 0.861, 0.8374], ["N", 0.646, 0.8262, 0.9583], ["Hf", 0.626, 0.6733, 0.8195], ["O", 0.8534, 0.8129, 0.7242], ["Sc", 0.3672, 0.0439, 0.8239], ["O", 0.3353, 0.188, 0.6712], ["Sc", 0.8274, 0.2651, 0.7629], ["Hf", 0.0299, 0.8544, 0.8252], ["O", 0.1784, 0.527, 0.9067], ["N", 0.3073, 0.8105, 0.9045], ["O", 0.03, 0.7492, 0.7424], ["O", 0.4848, 0.62, 0.7226], ["O", 0.0007, 0.3193, 0.7949], ["Hf", 0.0496, 0.5696, 0.7415], ["O", 0.6319, 0.5254, 0.8502], ["O", 0.0002, 0.5019, 0.9609], ["O", 0.9892, 0.628, 0.9097], ["O", 0.7629, 0.0618, 0.7766], ["Sc", 0.4256, 0.41, 0.8604], ["O", 0.1088, 0.5037, 0.8404], ["Hf", 0.1417, 0.3191, 0.7619], ["O", 0.1549, 0.1928, 0.7929], ["Sc", 0.2906, 0.6167, 0.8111], ["O", 0.6718, 0.3473, 0.9575], ["O", 0.1781, 0.3329, 0.6721], ["O", 0.4489, 0.2547, 0.828], ["O", 0.9827, 0.0734, 0.8988], ["Sc", 0.3057, 0.4913, 0.9315], ["O", 0.8252, 0.4275, 0.8568], ["O", 0.9952, 0.9922, 0.9593], ["Hf", 0.657, 0.6982, 0.9291], ["Sc", 0.1767, 0.6699, 0.9394], ["Hf", 0.8474, 0.4404, 0.9306], ["O", 0.8241, 0.1395, 0.9585], ["O", 0.4853, 0.9756, 0.6698], ["Sc", 0.5992, 0.9785, 0.8054], ["O", 0.1699, 0.3183, 0.9559], ["O", 0.5459, 0.0471, 0.8436], ["N", 0.5617, 0.0758, 0.9019], ["N", 0.665, 0.7462, 0.7747], ["O", 0.8175, 0.6964, 0.6711], ["O", 0.5026, 0.4983, 0.9582], ["O", 0.9422, 0.8817, 0.7831], ["O", 0.3182, 0.6601, 0.6672], ["O", 0.8133, 0.1514, 0.6719], ["Hf", 0.1899, 0.1505, 0.6999], ["O", 0.4835, 0.9789, 0.9601], ["Hf", 0.4844, 0.8883, 0.8768], ["O", 0.906, 0.6458, 0.8048], ["O", 0.4506, 0.9169, 0.7264], ["Hf", 0.7291, 0.2165, 0.8696], ["Hf", 0.59, 0.3109, 0.7955], ["O", 0.8395, 0.133, 0.8542], ["Hf", 0.8189, 0.9341, 0.7571], ["N", 0.8427, 0.4635, 0.7589], ["Hf", 0.8155, 0.6018, 0.8714], ["Hf", 0.654, 0.0278, 0.6957], ["Hf", 0.6688, 0.7121, 0.6982], ["Hf", 0.9508, 0.4866, 0.813], ["O", 0.1603, 0.8186, 0.6714], ["O", 0.4393, 0.7984, 0.7903], ["O", 0.6572, 0.8501, 0.67], ["Sc", 0.4673, 0.7592, 0.7493], ["O", 0.2541, 0.6382, 0.7222], ["O", 0.4268, 0.5634, 0.8325], ["O", 0.3166, 0.6337, 0.9602], ["O", 0.9488, 0.5728, 0.7], ["O", 0.2829, 0.3472, 0.7258], ["Sc", 0.3159, 0.8102, 0.6921], ["Hf", 0.8216, 0.6562, 0.7641], ["Hf", 0.3157, 0.5081, 0.6939], ["O", 0.1706, 0.9856, 0.9133], ["O", 0.833, 0.7727, 0.9008], ["Hf", 0.9939, 0.7817, 0.6982], ["O", 0.196, 0.9345, 0.7974], ["N", 0.4982, 0.0928, 0.7848], ["Sc", 0.3555, 0.9976, 0.9274], ["O", 0.6785, 0.5513, 0.7267], ["O", 0.8191, 0.7707, 0.8439], ["O", 0.3817, 0.1807, 0.956], ["O", 0.1618, 0.8296, 0.959], ["O", 0.6732, 0.3523, 0.672], ["Hf", 0.5091, 0.352, 0.9308], ["O", 0.023, 0.7042, 0.8542], ["Hf", 0.8121, 0.9313, 0.8691], ["O", 0.8166, 0.6806, 0.9565], ["O", 0.0341, 0.9865, 0.6751], ["O", 0.1238, 0.5998, 0.7847], ["Hf", 0.4549, 0.0997, 0.7415]]}, "structure_after_r2scan": {"lattice_angstrom": [[9.567, 5.524, 0.0], [-9.567, 5.524, 0.0], [0.0, 0.0, 44.506]], "sites_fractional": [["Ga", 0.9992, 0.5014, 0.6244], ["Ga", 0.1661, 0.8352, 0.63], ["Ga", 0.0043, 0.9991, 0.634], ["Ga", 0.1677, 0.3315, 0.631], ["Ga", 0.336, 0.6671, 0.6268], ["Ga", 0.3359, 0.1716, 0.6312], ["Ga", 0.5, 0.5026, 0.6312], ["Ga", 0.6668, 0.8369, 0.6292], ["Ga", 0.4988, 0.0006, 0.6289], ["Ga", 0.6641, 0.333, 0.6333], ["Ga", 0.8291, 0.6688, 0.63], ["Ga", 0.8317, 0.1651, 0.6314], ["N", 0.1664, 0.6683, 0.6151], ["N", 0.3319, 0.0015, 0.6162], ["N", 0.1649, 0.1652, 0.6164], ["N", 0.3319, 0.4977, 0.6152], ["N", 0.5005, 0.8354, 0.6143], ["N", 0.5025, 0.338, 0.6164], ["N", 0.6648, 0.6685, 0.6154], ["N", 0.8394, 0.0019, 0.6168], ["N", 0.6665, 0.1687, 0.6163], ["N", 0.8321, 0.5019, 0.6167], ["N", 0.9994, 0.8328, 0.6164], ["N", 0.9999, 0.3337, 0.617], ["Ga", 0.1674, 0.6682, 0.571], ["Ga", 0.3334, 0.0009, 0.5723], ["Ga", 0.166, 0.1656, 0.5728], ["Ga", 0.3335, 0.4987, 0.5719], ["Ga", 0.501, 0.8344, 0.5712], ["Ga", 0.5003, 0.3341, 0.5728], ["Ga", 0.6657, 0.6666, 0.572], ["Ga", 0.8353, 0.0003, 0.5729], ["Ga", 0.6668, 0.1675, 0.5726], ["Ga", 0.831, 0.4999, 0.572], ["Ga", 0.9998, 0.8342, 0.5726], ["Ga", 0.0002, 0.3316, 0.572], ["N", 0.0, 0.5, 0.5577], ["N", 0.1667, 0.8333, 0.5577], ["N", 0.0, 0.0, 0.5577], ["N", 0.1667, 0.3333, 0.5577], ["N", 0.3333, 0.6667, 0.5577], ["N", 0.3333, 0.1667, 0.5577], ["N", 0.5, 0.5, 0.5577], ["N", 0.6667, 0.8333, 0.5577], ["N", 0.5, 0.0, 0.5577], ["N", 0.6667, 0.3333, 0.5577], ["N", 0.8333, 0.6667, 0.5577], ["N", 0.8333, 0.1667, 0.5577], ["Ga", 0.0, 0.5, 0.5137], ["Ga", 0.1667, 0.8333, 0.5137], ["Ga", 0.0, 0.0, 0.5137], ["Ga", 0.1667, 0.3333, 0.5137], ["Ga", 0.3333, 0.6667, 0.5137], ["Ga", 0.3333, 0.1667, 0.5137], ["Ga", 0.5, 0.5, 0.5137], ["Ga", 0.6667, 0.8333, 0.5137], ["Ga", 0.5, 0.0, 0.5137], ["Ga", 0.6667, 0.3333, 0.5137], ["Ga", 0.8333, 0.6667, 0.5137], ["Ga", 0.8333, 0.1667, 0.5137], ["N", 0.1667, 0.6667, 0.4993], ["N", 0.3333, 1.0, 0.4993], ["N", 0.1667, 0.1667, 0.4993], ["N", 0.3333, 0.5, 0.4993], ["N", 0.5, 0.8333, 0.4993], ["N", 0.5, 0.3333, 0.4993], ["N", 0.6667, 0.6667, 0.4993], ["N", 0.8333, 1.0, 0.4993], ["N", 0.6667, 0.1667, 0.4993], ["N", 0.8333, 0.5, 0.4993], ["N", 0.0, 0.8333, 0.4993], ["N", 1.0, 0.3333, 0.4993], ["Ga", 0.1667, 0.6667, 0.4554], ["Ga", 0.3333, 1.0, 0.4554], ["Ga", 0.1667, 0.1667, 0.4554], ["Ga", 0.3333, 0.5, 0.4554], ["Ga", 0.5, 0.8333, 0.4554], ["Ga", 0.5, 0.3333, 0.4554], ["Ga", 0.6667, 0.6667, 0.4554], ["Ga", 0.8333, 1.0, 0.4554], ["Ga", 0.6667, 0.1667, 0.4554], ["Ga", 0.8333, 0.5, 0.4554], ["Ga", 0.0, 0.8333, 0.4554], ["Ga", 1.0, 0.3333, 0.4554], ["N", 0.0, 0.5, 0.441], ["N", 0.1667, 0.8333, 0.441], ["N", 0.0, 0.0, 0.441], ["N", 0.1667, 0.3333, 0.441], ["N", 0.3333, 0.6667, 0.441], ["N", 0.3333, 0.1667, 0.441], ["N", 0.5, 0.5, 0.441], ["N", 0.6667, 0.8333, 0.441], ["N", 0.5, 0.0, 0.441], ["N", 0.6667, 0.3333, 0.441], ["N", 0.8333, 0.6667, 0.441], ["N", 0.8333, 0.1667, 0.441], ["Ga", 0.0, 0.5, 0.397], ["Ga", 0.1667, 0.8333, 0.397], ["Ga", 0.0, 0.0, 0.397], ["Ga", 0.1667, 0.3333, 0.397], ["Ga", 0.3333, 0.6667, 0.397], ["Ga", 0.3333, 0.1667, 0.397], ["Ga", 0.5, 0.5, 0.397], ["Ga", 0.6667, 0.8333, 0.397], ["Ga", 0.5, 0.0, 0.397], ["Ga", 0.6667, 0.3333, 0.397], ["Ga", 0.8333, 0.6667, 0.397], ["Ga", 0.8333, 0.1667, 0.397], ["N", 0.1667, 0.6667, 0.3826], ["N", 0.3333, 1.0, 0.3826], ["N", 0.1667, 0.1667, 0.3826], ["N", 0.3333, 0.5, 0.3826], ["N", 0.5, 0.8333, 0.3826], ["N", 0.5, 0.3333, 0.3826], ["N", 0.6667, 0.6667, 0.3826], ["N", 0.8333, 1.0, 0.3826], ["N", 0.6667, 0.1667, 0.3826], ["N", 0.8333, 0.5, 0.3826], ["N", 0.0, 0.8333, 0.3826], ["N", 1.0, 0.3333, 0.3826], ["H", 0.3333, 1.0, 0.3597], ["H", 0.1667, 0.1667, 0.3597], ["H", 0.3333, 0.5, 0.3597], ["H", 0.5, 0.8333, 0.3597], ["H", 0.6667, 0.6667, 0.3597], ["H", 0.6667, 0.1667, 0.3597], ["H", 0.8333, 0.5, 0.3597], ["H", 0.0, 0.8333, 0.3597], ["H", 1.0, 0.3333, 0.3597], ["Ga", 0.9998, 0.4992, 0.0019], ["Ga", 0.1659, 0.8334, 0.0012], ["Ga", 0.9991, 0.9973, 0.001], ["Ga", 0.1699, 0.3325, 0.9991], ["Ga", 0.3359, 0.6651, 0.0014], ["Ga", 0.3395, 0.1682, 0.9972], ["Ga", 0.5025, 0.5009, 0.0008], ["Ga", 0.6648, 0.8317, 0.9996], ["Ga", 0.496, 0.9958, 0.0013], ["Ga", 0.6672, 0.3338, 0.9994], ["Ga", 0.8292, 0.6677, 0.9983], ["Ga", 0.8321, 0.1627, 0.001], ["N", 0.1681, 0.6666, 0.0149], ["N", 0.3323, 0.0013, 0.0144], ["N", 0.1709, 0.1661, 0.0132], ["N", 0.3336, 0.4966, 0.0147], ["N", 0.4986, 0.8319, 0.0156], ["N", 0.5017, 0.3335, 0.0142], ["N", 0.6661, 0.6665, 0.015], ["N", 0.8333, 0.9983, 0.0152], ["N", 0.6664, 0.1664, 0.0138], ["N", 0.8324, 0.5017, 0.014], ["N", 0.9976, 0.8303, 0.0145], ["N", 0.0012, 0.3305, 0.0139], ["Ga", 0.1673, 0.6671, 0.0586], ["Ga", 0.3332, 0.0009, 0.0582], ["Ga", 0.168, 0.1668, 0.0575], ["Ga", 0.3334, 0.4992, 0.0584], ["Ga", 0.5002, 0.8331, 0.0587], ["Ga", 0.5, 0.3331, 0.0579], ["Ga", 0.667, 0.6669, 0.0583], ["Ga", 0.833, 0.9993, 0.0585], ["Ga", 0.6667, 0.167, 0.0581], ["Ga", 0.8326, 0.5008, 0.0579], ["Ga", 0.999, 0.8324, 0.0582], ["Ga", 0.0005, 0.3326, 0.0582], ["N", 0.0, 0.5, 0.0727], ["N", 0.1667, 0.8333, 0.0727], ["N", 0.0, 0.0, 0.0727], ["N", 0.1667, 0.3333, 0.0727], ["N", 0.3333, 0.6667, 0.0727], ["N", 0.3333, 0.1667, 0.0727], ["N", 0.5, 0.5, 0.0727], ["N", 0.6667, 0.8333, 0.0727], ["N", 0.5, 0.0, 0.0727], ["N", 0.6667, 0.3333, 0.0727], ["N", 0.8333, 0.6667, 0.0727], ["N", 0.8333, 0.1667, 0.0727], ["Ga", 0.0, 0.5, 0.1167], ["Ga", 0.1667, 0.8333, 0.1167], ["Ga", 0.0, 0.0, 0.1167], ["Ga", 0.1667, 0.3333, 0.1167], ["Ga", 0.3333, 0.6667, 0.1167], ["Ga", 0.3333, 0.1667, 0.1167], ["Ga", 0.5, 0.5, 0.1167], ["Ga", 0.6667, 0.8333, 0.1167], ["Ga", 0.5, 0.0, 0.1167], ["Ga", 0.6667, 0.3333, 0.1167], ["Ga", 0.8333, 0.6667, 0.1167], ["Ga", 0.8333, 0.1667, 0.1167], ["N", 0.1667, 0.6667, 0.1311], ["N", 0.3333, 1.0, 0.1311], ["N", 0.1667, 0.1667, 0.1311], ["N", 0.3333, 0.5, 0.1311], ["N", 0.5, 0.8333, 0.1311], ["N", 0.5, 0.3333, 0.1311], ["N", 0.6667, 0.6667, 0.1311], ["N", 0.8333, 1.0, 0.1311], ["N", 0.6667, 0.1667, 0.1311], ["N", 0.8333, 0.5, 0.1311], ["N", 0.0, 0.8333, 0.1311], ["N", 1.0, 0.3333, 0.1311], ["Ga", 0.1667, 0.6667, 0.1751], ["Ga", 0.3333, 1.0, 0.1751], ["Ga", 0.1667, 0.1667, 0.1751], ["Ga", 0.3333, 0.5, 0.1751], ["Ga", 0.5, 0.8333, 0.1751], ["Ga", 0.5, 0.3333, 0.1751], ["Ga", 0.6667, 0.6667, 0.1751], ["Ga", 0.8333, 1.0, 0.1751], ["Ga", 0.6667, 0.1667, 0.1751], ["Ga", 0.8333, 0.5, 0.1751], ["Ga", 0.0, 0.8333, 0.1751], ["Ga", 1.0, 0.3333, 0.1751], ["N", 0.0, 0.5, 0.1894], ["N", 0.1667, 0.8333, 0.1894], ["N", 0.0, 0.0, 0.1894], ["N", 0.1667, 0.3333, 0.1894], ["N", 0.3333, 0.6667, 0.1894], ["N", 0.3333, 0.1667, 0.1894], ["N", 0.5, 0.5, 0.1894], ["N", 0.6667, 0.8333, 0.1894], ["N", 0.5, 0.0, 0.1894], ["N", 0.6667, 0.3333, 0.1894], ["N", 0.8333, 0.6667, 0.1894], ["N", 0.8333, 0.1667, 0.1894], ["Ga", 0.0, 0.5, 0.2334], ["Ga", 0.1667, 0.8333, 0.2334], ["Ga", 0.0, 0.0, 0.2334], ["Ga", 0.1667, 0.3333, 0.2334], ["Ga", 0.3333, 0.6667, 0.2334], ["Ga", 0.3333, 0.1667, 0.2334], ["Ga", 0.5, 0.5, 0.2334], ["Ga", 0.6667, 0.8333, 0.2334], ["Ga", 0.5, 0.0, 0.2334], ["Ga", 0.6667, 0.3333, 0.2334], ["Ga", 0.8333, 0.6667, 0.2334], ["Ga", 0.8333, 0.1667, 0.2334], ["N", 0.1667, 0.6667, 0.2478], ["N", 0.3333, 1.0, 0.2478], ["N", 0.1667, 0.1667, 0.2478], ["N", 0.3333, 0.5, 0.2478], ["N", 0.5, 0.8333, 0.2478], ["N", 0.5, 0.3333, 0.2478], ["N", 0.6667, 0.6667, 0.2478], ["N", 0.8333, 1.0, 0.2478], ["N", 0.6667, 0.1667, 0.2478], ["N", 0.8333, 0.5, 0.2478], ["N", 0.0, 0.8333, 0.2478], ["N", 1.0, 0.3333, 0.2478], ["H", 0.3333, 1.0, 0.2707], ["H", 0.1667, 0.1667, 0.2707], ["H", 0.3333, 0.5, 0.2707], ["H", 0.5, 0.8333, 0.2707], ["H", 0.6667, 0.6667, 0.2707], ["H", 0.6667, 0.1667, 0.2707], ["H", 0.8333, 0.5, 0.2707], ["H", 0.0, 0.8333, 0.2707], ["H", 1.0, 0.3333, 0.2707], ["Hf", 0.6498, 0.9986, 0.9366], ["Sc", 0.1464, 0.0296, 0.7668], ["O", 0.7029, 0.481, 0.9078], ["Sc", 0.7352, 0.4071, 0.713], ["N", 0.2607, 0.0488, 0.7287], ["O", 0.3861, 0.2549, 0.8954], ["O", 0.3304, 0.7606, 0.8467], ["O", 0.3302, 0.5052, 0.7739], ["Sc", 0.4973, 0.4802, 0.7529], ["Sc", 0.0566, 0.2237, 0.8299], ["O", 0.0161, 0.3635, 0.7378], ["O", 0.6761, 0.8918, 0.7249], ["O", 0.6273, 0.5109, 0.7897], ["O", 0.4987, 0.5435, 0.6717], ["O", 0.2174, 0.2933, 0.8582], ["O", 0.5293, 0.3081, 0.7493], ["Hf", 0.1805, 0.1105, 0.8799], ["O", 0.764, 0.2892, 0.8119], ["O", 0.6803, 0.1854, 0.7252], ["N", 0.648, 0.8692, 0.8998], ["Hf", 0.1647, 0.6569, 0.8745], ["O", 0.0367, 0.1107, 0.7409], ["O", 0.2226, 0.9932, 0.8537], ["Sc", 0.0039, 0.8404, 0.9342], ["Sc", 0.001, 0.1568, 0.9391], ["O", 0.0166, 0.0279, 0.8438], ["O", 0.8403, 0.2909, 0.9061], ["O", 0.4777, 0.5281, 0.9054], ["O", 0.6498, 0.8643, 0.8379], ["N", 0.6484, 0.8305, 0.9583], ["Hf", 0.6308, 0.6778, 0.82], ["O", 0.8618, 0.8189, 0.7235], ["Sc", 0.3791, 0.0565, 0.8241], ["O", 0.3385, 0.188, 0.6712], ["Sc", 0.8368, 0.2604, 0.7631], ["Hf", 0.0396, 0.8613, 0.8257], ["O", 0.1792, 0.5296, 0.9071], ["N", 0.3121, 0.8137, 0.9047], ["O", 0.0297, 0.743, 0.7428], ["O", 0.4899, 0.6211, 0.7228], ["O", 0.0083, 0.3197, 0.7952], ["Hf", 0.052, 0.5664, 0.7421], ["O", 0.6391, 0.5363, 0.8511], ["O", 0.9988, 0.5018, 0.9608], ["O", 0.9928, 0.6337, 0.9105], ["O", 0.7713, 0.0607, 0.7774], ["Sc", 0.4334, 0.4135, 0.8601], ["O", 0.1131, 0.5075, 0.8405], ["Hf", 0.1517, 0.3231, 0.7623], ["O", 0.1672, 0.1989, 0.7932], ["Sc", 0.2959, 0.62, 0.8116], ["O", 0.6758, 0.352, 0.9575], ["O", 0.1823, 0.3358, 0.6723], ["O", 0.4703, 0.2668, 0.8276], ["O", 0.9892, 0.08, 0.899], ["Sc", 0.3079, 0.4957, 0.9317], ["O", 0.8372, 0.4405, 0.8574], ["O", 0.9983, 0.9967, 0.9595], ["Hf", 0.6606, 0.7044, 0.9284], ["Sc", 0.1767, 0.6728, 0.9393], ["Hf", 0.8492, 0.4426, 0.9297], ["O", 0.8279, 0.1434, 0.9585], ["O", 0.4875, 0.9752, 0.6702], ["Sc", 0.6082, 0.9838, 0.8061], ["O", 0.1723, 0.3226, 0.9564], ["O", 0.5504, 0.0499, 0.8435], ["N", 0.5633, 0.0768, 0.9014], ["N", 0.6765, 0.7469, 0.7746], ["O", 0.8179, 0.6935, 0.671], ["O", 0.5038, 0.5023, 0.9585], ["O", 0.9515, 0.8844, 0.783], ["O", 0.3231, 0.662, 0.6677], ["O", 0.8161, 0.1507, 0.6718], ["Hf", 0.1944, 0.1504, 0.7002], ["O", 0.4881, 0.9837, 0.9601], ["Hf", 0.4898, 0.8908, 0.8769], ["O", 0.9144, 0.649, 0.8061], ["O", 0.4562, 0.9157, 0.7269], ["Hf", 0.7346, 0.2225, 0.8669], ["Hf", 0.6098, 0.317, 0.7942], ["O", 0.8457, 0.1362, 0.8541], ["Hf", 0.83, 0.938, 0.7565], ["N", 0.8415, 0.4542, 0.7625], ["Hf", 0.8242, 0.612, 0.8716], ["Hf", 0.6579, 0.0254, 0.6956], ["Hf", 0.6741, 0.7139, 0.6988], ["Hf", 0.9542, 0.4849, 0.813], ["O", 0.1598, 0.8137, 0.6719], ["O", 0.4497, 0.8014, 0.7913], ["O", 0.6599, 0.8498, 0.6701], ["Sc", 0.4758, 0.76, 0.7503], ["O", 0.2542, 0.6365, 0.7225], ["O", 0.4312, 0.5649, 0.8325], ["O", 0.3155, 0.6363, 0.9606], ["O", 0.9443, 0.5641, 0.7013], ["O", 0.2906, 0.3483, 0.726], ["Sc", 0.3184, 0.8099, 0.6931], ["Hf", 0.8274, 0.6603, 0.766], ["Hf", 0.3197, 0.5092, 0.6946], ["O", 0.1749, 0.9893, 0.9137], ["O", 0.8403, 0.7816, 0.9008], ["Hf", 0.9913, 0.7719, 0.6986], ["O", 0.2057, 0.9404, 0.798], ["N", 0.5081, 0.0995, 0.7845], ["Sc", 0.3637, 0.0041, 0.9263], ["O", 0.6888, 0.5587, 0.7274], ["O", 0.8273, 0.7784, 0.8434], ["O", 0.3859, 0.187, 0.9564], ["O", 0.1614, 0.8305, 0.9596], ["O", 0.6712, 0.3478, 0.6732], ["Hf", 0.5136, 0.3587, 0.931], ["O", 0.034, 0.7197, 0.8562], ["Hf", 0.8194, 0.9358, 0.8692], ["O", 0.8192, 0.6871, 0.9568], ["O", 0.0385, 0.9876, 0.6751], ["O", 0.1279, 0.5996, 0.7847], ["Hf", 0.463, 0.1005, 0.7413]]}, "definitions": "The barrier for holes is the channel's valence edge less the insulator's, and that for electrons is the insulator's conduction edge less the channel's. By our own rule, the glass's valence edge passes over one filled level for every 20 anions, which in oxides usually puts it 0.2 to 0.7 eV under the highest, and with nitrogen can put it further. Its conduction edge passes over up to as many empty levels that are spread over fewer than ten atoms.", "run_times": ["r²SCAN and HSE06 on the channel's crystal (4 atoms): 11 s on 16 vCPUs (Intel Xeon).", "melt, quench and vibrations of the glass with PET-MAD, 6 runs (103 atoms): 2,194 to 2,253 s each on 4 vCPUs (AMD EPYC).", "r²SCAN relaxation of the glass in the DFT code, 6 runs (103 atoms): 205 to 877 s each on 16 vCPUs (AMD EPYC, Intel Xeon).", "levels of the glass in the DFT code, once with HSE06 and twice with dielectric-dependent PBE0, 6 runs (103 atoms): 494 to 737 s each on 16 vCPUs (AMD EPYC, Intel Xeon).", "melt and quench of the insulator on the channel with PET-MAD, 10 runs (285 atoms): 763 to 2,072 s each on 16 vCPUs (AMD EPYC, Intel Xeon).", "r²SCAN relaxation of the stack in the DFT code, 10 runs (375 atoms): 367 to 863 s each on 16 vCPUs (AMD EPYC, Intel Xeon)."]}